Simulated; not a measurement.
{"material": "amorphous SiO₂/largely crystalline HfO₂ with an oxide layer of 50% Al and 50% Eu", "family": "dipole layers between amorphous silica and largely crystalline hafnia", "design": {"dopant": "Eu", "codopant": "Al", "share": 50}, "added_cations_1e14_per_cm2": {"Al": 3.63, "Eu": 3.63}, "method": "Learned potentials made this structure. NEP89 quenched the two films, and PET-MAD relaxed them, and then, with every mass set to 25 u, melted the middle of the stack at 5000 K, held it at 3200 K for 4.5 ps, cooled it to 1400 K in 9 ps and then to 100 K, and relaxed it. r²SCAN in VASP at 420 eV (PAW, Γ point, dipole correction) then relaxed it for up to 12 steps, towards 0.12 eV/Å. Atoms tagged 0 stayed where the potentials put them, and those tagged 2 moved as one body. A threshold shift is the vacuum step of a blank, which is the same stack with a layer of HfO₂, less this stack's. The learned potential is poor for open 4f shells, so it melted Y in place of Eu, and only the DFT relaxation tells the two apart. There Eu is trivalent, with its 4f electrons held in the core, so their levels are left out of the gap. Our DFT code has no PAW file of Eu, Gd or Yb with 4f in the core, so VASP calculated these cells. The undoped ones are our DFT code's.", "check_against_measurements": "This method missed its check: for six elements, differences between mean shifts were 0.32 V off, where 0.25 was allowed and predicting no change gives 0.44. That supports a large change's direction, and not its size. The other quantities are unchecked. Measured with Al alone, in other stacks: +40 mV for each 10¹⁴/cm² (Suarez-Segovia et al., IEEE Electron Device Letters), and +0.12 V for 0.56 nm of its oxide (Zheng et al., IEEE Transactions on Electron Devices, 2022). No measured shift was compared for Eu.", "limits": "There is no silicon channel, gate metal or fixed charge, and the layer was put at the interface by hand. The potentials have no explicit long-range electrostatics. PET-MAD's energies favour large dipoles more than r²SCAN's do, so it probably exaggerates differences between layers. The slab's free faces can set its gap. The melt's height is fixed by an assumed volume for each oxide, which the added thickness mostly repeats.", "note": "This is one small glass. Its step scatters from glass to glass by 0.6 to 1.2 V, depending on the layer, so only the mean of many is a prediction. A state's shares are of its weight inside VASP's PAW spheres, and another division would give other shares.", "zero_of_the_shifts": "The blank only adds HfO₂ to HfO₂, which should shift nothing, yet its vacuum step lies 0.26 ± 0.05 V from that of the stack with no layer, for an unknown cause. So the zero of these shifts is unsure by about that much, and those from the blank were mostly more negative than the measured ones. This layer's mean shift is negative from the blank and positive from the stack with no layer, so the calculation doesn't show which way it moves a threshold.", "threshold_shift_of_all_cells_V": {"mean": -0.202, "standard_error": 0.072, "cells": 128, "mean_from_the_stack_with_no_layer": 0.062}, "r2SCAN": {"vacuum_step_hafnia_less_silica_eV": -0.199, "slab_gap_eV": 4.313, "highest_filled_state_shares": {"Si": 0.0, "O": 0.92, "Hf": 0.02, "Al": 0.01, "Eu": 0.05}, "lowest_empty_state_shares": {"Si": 0.0, "O": 0.17, "Hf": 0.74, "Al": 0.0, "Eu": 0.08}, "threshold_shift_V": -0.197, "largest_force_left_eV_per_angstrom": 0.106, "dopants": {"Al": {"effective_coordination_number": 4.15, "oxygen_bond_angstrom": 1.798, "share_of_its_oxygens_on_Si": 0.23, "share_of_its_oxygens_on_Hf": 0.54}, "Eu": {"effective_coordination_number": 6.08, "oxygen_bond_angstrom": 2.335, "share_of_its_oxygens_on_Si": 0.42, "share_of_its_oxygens_on_Hf": 0.62}}, "Si_O_Si_bridges": 41, "oxygens_on_one_Si": 13, "O_O_bonds": 0}, "structure_from_the_learned_potentials": {"cell_angstrom": [10.5, 10.5, 30.0], "elements": "Si O O Si Si Si Si O O Si Si O Si O O O O O O Si O O Si O O O O Si O Si O Si O O O O O O Si O O O Si O Si O Si Si O Si O Si Si O O Si O O O O O O O Si O Si O O O O O O O O O O Hf O O O O O O Hf Hf O Hf Hf Hf Hf O Hf O O Hf Hf Hf O O O O O O Hf Hf O O O O O O O Hf O O Hf O O O O O Hf O Hf O O O O O O O Hf O Hf O Hf Hf O O O Hf O Hf Hf O Al O O O Eu Eu O O Al O O Eu Al O O Al O O Eu", "tags": "11100111110010101000110110011010100010101011100001110010100110110111010111121121121111111211121121112122112111212211122121112212122112112111221111111111111111111111", "positions_angstrom": [[0.951, 1.151, 14.292], [6.04, 7.562, 12.082], [2.347, 9.81, 11.113], [3.596, 3.694, 6.697], [5.059, 10.08, 8.517], [8.016, 4.702, 12.254], [3.61, 5.204, 11.402], [9.148, 0.068, 12.505], [0.544, 2.412, 13.419], [1.509, 9.126, 12.315], [6.963, 6.134, 8.284], [6.933, 4.547, 8.575], [9.421, 9.687, 11.144], [4.485, 0.013, 5.306], [4.815, 5.347, 10.26], [4.47, 0.942, 7.821], [1.188, 10.392, 13.343], [0.477, 1.61, 7.964], [4.698, 9.013, 7.369], [1.615, 8.083, 7.156], [3.498, 3.587, 11.535], [10.38, 5.884, 9.408], [4.222, 6.594, 6.65], [0.334, 4.25, 11.504], [8.112, 3.634, 10.996], [10.227, 4.294, 7.306], [6.672, 10.283, 8.683], [3.901, 10.18, 11.169], [5.417, 2.296, 12.902], [5.058, 1.201, 6.303], [9.121, 4.24, 13.372], [3.952, 9.093, 5.905], [9.907, 10.475, 9.8], [4.401, 7.62, 5.369], [2.312, 8.982, 5.946], [0.42, 6.954, 7.083], [3.803, 5.679, 12.936], [8.428, 6.353, 7.582], [5.34, 4.243, 9.178], [5.656, 6.439, 7.392], [0.102, 8.677, 11.652], [4.059, 3.789, 8.244], [3.231, 0.43, 15.959], [4.004, 1.244, 10.823], [7.466, 2.4, 10.194], [4.502, 2.638, 5.853], [7.608, 0.792, 7.784], [0.862, 3.185, 7.781], [8.03, 2.126, 8.656], [7.271, 7.388, 11.114], [2.32, 7.997, 13.014], [0.955, 4.966, 10.211], [9.959, 5.845, 7.822], [2.048, 3.235, 6.681], [8.113, 8.77, 10.95], [10.395, 0.1, 8.218], [6.857, 7.047, 9.577], [1.39, 3.783, 9.208], [3.802, 5.15, 6.048], [4.543, 9.453, 9.882], [4.683, 9.902, 12.547], [8.996, 0.065, 7.355], [1.093, 4.853, 13.994], [4.67, 2.499, 11.518], [0.916, 9.347, 7.956], [0.177, 3.943, 13.067], [5.756, 2.955, 10.174], [6.684, 4.61, 13.15], [6.688, 1.162, 6.468], [2.269, 5.786, 10.7], [2.917, 7.122, 7.564], [8.244, 6.167, 11.635], [3.261, 0.231, 20.306], [1.254, 3.51, 20.039], [6.464, 4.524, 19.035], [6.771, 0.288, 24.694], [6.309, 3.5, 14.729], [8.951, 2.584, 19.917], [8.701, 6.064, 23.054], [6.653, 8.345, 20.629], [10.399, 6.854, 17.192], [9.965, 4.024, 22.312], [9.639, 3.954, 17.681], [4.481, 1.408, 18.937], [1.222, 8.059, 16.091], [4.916, 6.843, 18.4], [1.631, 10.268, 18.926], [7.035, 10.232, 19.974], [10.438, 2.404, 21.156], [5.299, 5.865, 23.563], [9.162, 7.477, 20.924], [5.62, 2.401, 21.831], [0.67, 1.455, 17.803], [3.612, 9.456, 23.522], [6.341, 6.449, 19.677], [10.381, 5.97, 21.748], [7.638, 7.643, 22.347], [2.776, 6.894, 15.49], [8.017, 6.865, 15.564], [3.178, 2.763, 18.142], [6.684, 4.866, 24.537], [3.42, 7.74, 21.104], [0.404, 7.565, 22.817], [5.531, 9.907, 23.503], [2.46, 6.947, 19.607], [5.474, 10.082, 18.791], [7.445, 2.731, 22.604], [6.448, 1.781, 19.908], [8.944, 9.692, 19.768], [6.278, 6.079, 21.716], [2.023, 2.528, 22.438], [5.838, 2.185, 17.476], [2.776, 0.599, 22.266], [6.097, 7.935, 23.673], [3.336, 5.153, 19.637], [9.824, 7.865, 18.944], [4.164, 2.68, 20.509], [6.417, 0.32, 21.886], [4.657, 4.151, 22.54], [0.502, 6.234, 19.728], [3.545, 6.596, 24.065], [2.867, 4.042, 21.378], [7.775, 9.375, 14.249], [8.686, 5.69, 16.883], [8.58, 9.322, 22.965], [9.924, 0.856, 22.409], [10.424, 8.449, 14.747], [8.936, 2.452, 24.643], [0.939, 8.654, 20.045], [1.872, 5.69, 22.031], [4.492, 1.342, 23.09], [7.722, 2.945, 18.387], [8.235, 1.183, 17.377], [8.213, 0.98, 23.524], [10.144, 0.628, 15.207], [10.246, 9.448, 21.657], [8.338, 4.107, 23.738], [6.86, 9.505, 16.749], [2.461, 8.248, 18.062], [0.764, 0.649, 20.46], [2.495, 7.723, 22.821], [1.49, 9.654, 22.569], [1.159, 3.424, 18.036], [2.804, 5.092, 14.875], [2.153, 4.624, 16.764], [7.106, 8.321, 15.458], [2.248, 1.525, 15.231], [7.326, 4.178, 16.384], [4.556, 4.152, 15.44], [6.729, 0.365, 12.974], [4.622, 8.702, 17.144], [5.423, 7.842, 15.324], [3.179, 0.316, 17.619], [6.566, 0.768, 16.426], [7.005, 1.626, 14.888], [8.062, 6.737, 18.533], [4.407, 7.806, 13.445], [9.478, 9.717, 14.054], [7.235, 1.104, 11.037], [2.658, 9.468, 15.617], [9.852, 0.572, 17.016], [4.813, 0.408, 15.729], [0.064, 9.477, 17.558], [4.483, 4.427, 17.724]]}, "structure_after_r2SCAN": {"cell_angstrom": [10.5, 10.5, 30.0], "elements": "Si O O Si Si Si Si O O Si Si O Si O O O O O O Si O O Si O O O O Si O Si O Si O O O O O O Si O O O Si O Si O Si Si O Si O Si Si O O Si O O O O O O O Si O Si O O O O O O O O O O Hf O O O O O O Hf Hf O Hf Hf Hf Hf O Hf O O Hf Hf Hf O O O O O O Hf Hf O O O O O O O Hf O O Hf O O O O O Hf O Hf O O O O O O O Hf O Hf O Hf Hf O O O Hf O Hf Hf O Al O O O Eu Eu O O Al O O Eu Al O O Al O O Eu", "tags": "11100111110010101000110110011010100010101011100001110010100110110111010111121121121111111211121121112122112111212211122121112212122112112111221111111111111111111111", "positions_angstrom": [[1.092, 1.014, 14.177], [6.08, 7.67, 12.099], [2.307, 9.712, 10.959], [3.596, 3.694, 6.697], [5.059, 10.08, 8.517], [8.083, 4.679, 12.237], [3.64, 5.15, 11.364], [9.249, 0.058, 12.468], [0.678, 2.323, 13.366], [1.509, 8.981, 12.166], [6.963, 6.134, 8.284], [6.933, 4.547, 8.575], [9.436, 9.682, 11.108], [4.485, 0.013, 5.306], [4.86, 5.314, 10.256], [4.47, 0.942, 7.821], [1.256, 10.261, 13.202], [0.477, 1.61, 7.964], [4.698, 9.013, 7.369], [1.615, 8.083, 7.156], [3.527, 3.528, 11.49], [10.39, 5.881, 9.41], [4.222, 6.594, 6.65], [0.403, 4.252, 11.517], [8.171, 3.666, 10.934], [10.227, 4.294, 7.306], [6.672, 10.283, 8.683], [3.842, 10.133, 11.114], [5.45, 2.186, 12.857], [5.058, 1.201, 6.303], [9.181, 4.133, 13.341], [3.952, 9.093, 5.905], [9.916, 10.481, 9.784], [4.401, 7.62, 5.369], [2.312, 8.982, 5.946], [0.42, 6.954, 7.083], [3.863, 5.582, 12.896], [8.428, 6.353, 7.582], [5.359, 4.213, 9.171], [5.656, 6.439, 7.392], [0.062, 8.588, 11.566], [4.059, 3.789, 8.244], [3.461, 0.17, 15.747], [3.988, 1.198, 10.766], [7.505, 2.403, 10.198], [4.502, 2.638, 5.853], [7.608, 0.792, 7.784], [0.862, 3.185, 7.781], [8.03, 2.126, 8.656], [7.297, 7.397, 11.132], [2.277, 7.805, 12.825], [0.978, 4.97, 10.207], [9.959, 5.845, 7.822], [2.048, 3.235, 6.681], [8.095, 8.807, 10.931], [10.395, 0.1, 8.218], [6.891, 7.014, 9.603], [1.39, 3.783, 9.208], [3.802, 5.15, 6.048], [4.58, 9.414, 9.874], [4.532, 9.866, 12.532], [8.996, 0.065, 7.355], [1.156, 4.735, 14.033], [4.691, 2.426, 11.485], [0.916, 9.347, 7.956], [0.252, 3.858, 13.061], [5.784, 2.913, 10.159], [6.741, 4.496, 13.096], [6.688, 1.162, 6.468], [2.32, 5.762, 10.652], [2.917, 7.122, 7.564], [8.265, 6.183, 11.692], [3.464, -0.043, 20.101], [1.437, 3.269, 19.876], [6.723, 4.256, 18.944], [6.958, 0.035, 24.487], [6.445, 3.278, 14.605], [9.179, 2.31, 19.721], [8.888, 5.811, 22.847], [6.882, 8.099, 20.415], [10.595, 6.627, 17.011], [10.152, 3.771, 22.106], [9.833, 3.688, 17.474], [4.672, 1.151, 18.759], [1.392, 7.849, 15.95], [5.142, 6.526, 18.279], [1.837, 10.027, 18.761], [7.249, 9.996, 19.782], [10.648, 2.146, 20.987], [5.486, 5.611, 23.357], [9.339, 7.205, 20.725], [5.806, 2.154, 21.635], [0.878, 1.21, 17.676], [3.799, 9.202, 23.315], [6.6, 6.183, 19.507], [10.566, 5.717, 21.564], [7.825, 7.389, 22.141], [2.964, 6.683, 15.37], [8.272, 6.605, 15.365], [3.342, 2.478, 17.992], [6.87, 4.612, 24.331], [3.59, 7.479, 20.904], [0.59, 7.312, 22.611], [5.718, 9.654, 23.297], [2.612, 6.676, 19.429], [5.686, 9.851, 18.619], [7.632, 2.478, 22.397], [6.639, 1.531, 19.729], [9.154, 9.439, 19.584], [6.475, 5.834, 21.525], [2.21, 2.274, 22.232], [6.018, 1.933, 17.304], [2.962, 0.346, 22.06], [6.284, 7.682, 23.467], [3.479, 4.891, 19.464], [10.01, 7.613, 18.764], [4.336, 2.407, 20.331], [6.604, 0.067, 21.68], [4.844, 3.898, 22.334], [0.673, 5.986, 19.537], [3.732, 6.342, 23.859], [3.061, 3.79, 21.194], [7.968, 9.14, 14.099], [8.911, 5.434, 16.688], [8.767, 9.068, 22.758], [10.111, 0.603, 22.202], [10.598, 8.351, 14.66], [9.123, 2.198, 24.436], [1.113, 8.41, 19.854], [2.059, 5.437, 21.824], [4.679, 1.088, 22.883], [7.938, 2.707, 18.225], [8.422, 0.938, 17.248], [8.4, 0.727, 23.318], [10.31, 0.497, 15.114], [10.44, 9.19, 21.475], [8.524, 3.854, 23.532], [7.118, 9.268, 16.59], [2.623, 7.98, 17.885], [1.004, 0.407, 20.302], [2.682, 7.47, 22.615], [1.677, 9.401, 22.363], [1.375, 3.171, 17.894], [2.951, 4.883, 14.777], [2.334, 4.403, 16.647], [7.344, 8.057, 15.303], [2.455, 1.282, 15.059], [7.454, 3.974, 16.274], [4.695, 3.927, 15.279], [6.748, 0.106, 12.88], [4.826, 8.415, 17.045], [5.675, 7.544, 15.24], [3.387, 0.043, 17.41], [6.781, 0.529, 16.271], [7.197, 1.428, 14.75], [8.275, 6.475, 18.32], [4.363, 7.761, 13.498], [9.641, 9.607, 13.948], [7.319, 1.099, 11.032], [2.908, 9.201, 15.372], [10.047, 0.346, 16.903], [5.048, 0.156, 15.502], [0.279, 9.248, 17.393], [4.723, 4.178, 17.572]]}, "run_times": ["melt and quench of 2 cells with the learned potential PET-MAD, 64 runs (164 atoms): 2,429 to 6,359 s each on 4 vCPUs (AMD EPYC, Intel Xeon).", "r²SCAN relaxation in VASP, 128 runs (164 atoms): 1,006 to 4,947 s each on 16 vCPUs (AMD EPYC, Intel Xeon).", "HSE06 single point in VASP, 4 runs (164 atoms): 1,212 to 1,855 s each on 16 vCPUs (AMD EPYC)."]}